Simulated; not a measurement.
{"material": "amorphous Si₀.₈In₀.₂O₁.₉ on Si", "family": "amorphous insulators on silicon, germanium and other cubic channels", "design": {"channel": "Si", "host": "Si", "guest": "In", "share": 0.2, "nitrogen": 0}, "what": "one cell of amorphous Si₀.₈In₀.₂O₁.₉", "formula": "In8O76Si32", "method": "Quenched from the melt with the learned potential PET-MAD, which also gave the vibrations, and relaxed with its cell in r²SCAN (our DFT code). The gap with vibrations is from one snapshot, so its difference from the gap at rest is noisy. A gap is at Γ. It passes over one filled level for every 20 anions, and up to as many empty ones that are spread over fewer than ten atoms. The optical permittivity is from r²SCAN in VASP.", "check_against_measurements": {"summary": "This method failed its check, against internal photoemission from one group on 12 channels and photoemission from seven groups on silicon. Between channels, a change in the insulator's conduction edge over the channel's valence edge was 0.68 eV off (root mean square), where 0.5 was allowed and predicting no change gives 0.70. A change of insulator was 0.69 eV off for electrons, against 0.64, and 0.87 for holes, against 0.92. Without silica, both were about twice as far off as predicting no change. Against internal photoemission, the conduction edges of insulators other than silica lay 0.5 eV too low on silicon, on average, and 0.5 eV too high on germanium. Barriers for holes were 0.7 eV too high on average, and Al₂O₃'s and HfO₂'s on silicon 0.9 to 2.3 eV too high. Nine of the alloy channels weren't compared, SiGe among them. The channel's gap, which the barrier for electrons subtracts, is unchecked, as are the density, the permittivity and the bonds.", "properties": {}}, "caveats": ["By our own rule, a cell is partly crystallised if its cations' strongest Bragg peak is over half a perfect crystal's. Glassy ones have 0.15 to 0.4 of it, and some lie between.", "The hybrid's gaps of these glasses can miss those of real films by about 2 eV either way. Silica's is 9.9 eV against a measured 8.9 (Afanas'ev and Stesmans, 2000)."], "quench_ps": 13.8, "partly_crystallised": false, "density_g_cm3": 2.875, "optical_permittivity_zz": 2.342, "gap_ev": {"r2scan": 3.735, "hse06": 4.902, "dielectric_dependent_pbe0": 7.476, "dielectric_dependent_pbe0_with_vibrations": 7.231}, "cations": {"In": {"anions_around": 5.0, "median_bond_angstrom": 2.157}, "Si": {"anions_around": 4.0, "median_bond_angstrom": 1.623}}, "largest_force_left_ev_angstrom": 0.019, "structure_from_learned_potential": {"lattice_angstrom": [[12.102, 0.0, 0.0], [0.0, 12.102, 0.0], [0.0, 0.0, 12.102]], "sites_fractional": [["O", 0.6543, 0.1091, 0.9745], ["O", 0.04, 0.4532, 0.5786], ["O", 0.4153, 0.0314, 0.6224], ["O", 0.1971, 0.442, 0.9076], ["Si", 0.0575, 0.3726, 0.2006], ["O", 0.3662, 0.2867, 0.6806], ["O", 0.2797, 0.035, 0.9135], ["Si", 0.0711, 0.4151, 0.943], ["Si", 0.9982, 0.2, 0.9328], ["Si", 0.2522, 0.6668, 0.3915], ["O", 0.9537, 0.078, 0.1878], ["In", 0.595, 0.0436, 0.6636], ["Si", 0.3525, 0.0511, 0.3242], ["O", 0.4952, 0.818, 0.2123], ["Si", 0.862, 0.0897, 0.6156], ["O", 0.9717, 0.8644, 0.4462], ["Si", 0.7111, 0.5312, 0.5859], ["Si", 0.6503, 0.7375, 0.4369], ["Si", 0.2219, 0.1542, 0.8821], ["Si", 0.031, 0.7462, 0.4337], ["O", 0.8395, 0.516, 0.5508], ["O", 0.9904, 0.054, 0.6451], ["O", 0.0171, 0.3178, 0.8687], ["O", 0.6728, 0.8798, 0.6568], ["Si", 0.3233, 0.934, 0.6481], ["Si", 0.9587, 0.5566, 0.5985], ["O", 0.1583, 0.3131, 0.2685], ["O", 0.5476, 0.8213, 0.4609], ["O", 0.4265, 0.4045, 0.2537], ["O", 0.5575, 0.195, 0.128], ["O", 0.4011, 0.5352, 0.8978], ["In", 0.3967, 0.1934, 0.5444], ["O", 0.8248, 0.0115, 0.5117], ["O", 0.0797, 0.3754, 0.07], ["O", 0.6574, 0.7208, 0.0948], ["O", 0.9196, 0.8524, 0.1209], ["Si", 0.6921, 0.616, 0.8329], ["Si", 0.4886, 0.9389, 0.1555], ["O", 0.8582, 0.2192, 0.585], ["O", 0.7617, 0.8814, 0.8725], ["O", 0.3608, 0.8275, 0.5772], ["O", 0.0173, 0.724, 0.8987], ["O", 0.829, 0.9465, 0.301], ["O", 0.6046, 0.0019, 0.1815], ["O", 0.6599, 0.2968, 0.386], ["Si", 0.1229, 0.7255, 0.9838], ["O", 0.76, 0.1821, 0.1797], ["O", 0.4354, 0.1467, 0.3713], ["O", 0.4986, 0.152, 0.7945], ["O", 0.505, 0.3577, 0.8432], ["O", 0.184, 0.8449, 0.9727], ["O", 0.4663, 0.9247, 0.0264], ["Si", 0.4337, 0.4882, 0.1468], ["Si", 0.8774, 0.966, 0.1776], ["O", 0.5086, 0.4277, 0.0536], ["O", 0.7145, 0.5632, 0.7147], ["Si", 0.4148, 0.8309, 0.4544], ["O", 0.5623, 0.9464, 0.8128], ["O", 0.3667, 0.9446, 0.4032], ["O", 0.1242, 0.1695, 0.972], ["O", 0.0797, 0.6817, 0.1024], ["In", 0.7799, 0.8117, 0.0312], ["Si", 0.8457, 0.9087, 0.4284], ["O", 0.9876, 0.5181, 0.9327], ["In", 0.7895, 0.0534, 0.8871], ["O", 0.581, 0.1936, 0.5712], ["O", 0.3847, 0.0112, 0.2025], ["O", 0.2216, 0.6459, 0.944], ["O", 0.2595, 0.552, 0.4576], ["O", 0.9114, 0.2227, 0.0319], ["O", 0.474, 0.3471, 0.4789], ["O", 0.1068, 0.9462, 0.8031], ["O", 0.0445, 0.5011, 0.2353], ["O", 0.1644, 0.7537, 0.4447], ["Si", 0.892, 0.1959, 0.1616], ["Si", 0.0838, 0.6298, 0.2255], ["Si", 0.1729, 0.2194, 0.3679], ["Si", 0.6636, 0.1068, 0.1136], ["O", 0.1645, 0.1468, 0.7591], ["O", 0.4893, 0.6042, 0.1801], ["In", 0.5387, 0.2593, 0.2769], ["Si", 0.1084, 0.0356, 0.7024], ["O", 0.2613, 0.2772, 0.453], ["In", 0.3422, 0.422, 0.4065], ["O", 0.3239, 0.2397, 0.8892], ["Si", 0.9436, 0.6194, 0.8581], ["O", 0.0582, 0.2002, 0.4299], ["O", 0.9465, 0.3001, 0.2278], ["O", 0.7814, 0.9988, 0.0838], ["In", 0.4896, 0.0507, 0.9264], ["Si", 0.4229, 0.2632, 0.7958], ["O", 0.7676, 0.0765, 0.7132], ["Si", 0.2836, 0.5306, 0.9606], ["O", 0.6242, 0.7293, 0.8215], ["O", 0.203, 0.9899, 0.6161], ["O", 0.6242, 0.5299, 0.9064], ["O", 0.6386, 0.6902, 0.3122], ["O", 0.9533, 0.5919, 0.7288], ["O", 0.6555, 0.4111, 0.5765], ["O", 0.3718, 0.7244, 0.3868], ["Si", 0.5115, 0.462, 0.9238], ["O", 0.8134, 0.6457, 0.8915], ["O", 0.9443, 0.1051, 0.8605], ["O", 0.7642, 0.8051, 0.4498], ["Si", 0.6556, 0.8546, 0.785], ["Si", 0.2212, 0.9195, 0.8689], ["In", 0.9832, 0.3076, 0.5306], ["O", 0.9912, 0.6659, 0.5316], ["O", 0.2282, 0.1039, 0.3258], ["O", 0.6511, 0.6286, 0.517], ["Si", 0.603, 0.3111, 0.5051], ["O", 0.0048, 0.6959, 0.3112], ["O", 0.3112, 0.5049, 0.0907], ["O", 0.2112, 0.6403, 0.2659], ["O", 0.3114, 0.8844, 0.7748], ["Si", 0.5728, 0.7092, 0.1968]]}, "structure_after_r2scan": {"lattice_angstrom": [[11.943, -0.081, -0.058], [-0.081, 12.174, 0.188], [-0.058, 0.188, 12.055]], "sites_fractional": [["O", 0.6484, 0.1279, 0.982], ["O", 0.0376, 0.4543, 0.5873], ["O", 0.4184, 0.0286, 0.624], ["O", 0.1937, 0.4458, 0.9029], ["Si", 0.0574, 0.3653, 0.1979], ["O", 0.3752, 0.2969, 0.6704], ["O", 0.2781, 0.0378, 0.9089], ["Si", 0.0687, 0.4128, 0.9421], ["Si", 0.9883, 0.2005, 0.9235], ["Si", 0.2544, 0.6627, 0.4039], ["O", 0.9534, 0.0696, 0.1793], ["In", 0.5974, 0.0423, 0.6622], ["Si", 0.3536, 0.0523, 0.3262], ["O", 0.5026, 0.824, 0.2091], ["Si", 0.8616, 0.0821, 0.6062], ["O", 0.9737, 0.861, 0.4328], ["Si", 0.7056, 0.5348, 0.5922], ["Si", 0.6493, 0.7362, 0.434], ["Si", 0.2159, 0.1536, 0.8724], ["Si", 0.0308, 0.7424, 0.4317], ["O", 0.8355, 0.5212, 0.5607], ["O", 0.9902, 0.0448, 0.6371], ["O", 0.0115, 0.3217, 0.8637], ["O", 0.6478, 0.8744, 0.6587], ["Si", 0.326, 0.9293, 0.6489], ["Si", 0.9581, 0.5582, 0.6061], ["O", 0.1617, 0.3124, 0.2687], ["O", 0.55, 0.8229, 0.4559], ["O", 0.418, 0.4206, 0.2597], ["O", 0.5485, 0.2228, 0.1421], ["O", 0.3981, 0.536, 0.8918], ["In", 0.4015, 0.192, 0.5443], ["O", 0.8259, 0.0069, 0.5002], ["O", 0.0833, 0.3663, 0.0678], ["O", 0.6655, 0.7271, 0.0916], ["O", 0.9336, 0.8403, 0.1286], ["Si", 0.6857, 0.6185, 0.8389], ["Si", 0.4851, 0.944, 0.1527], ["O", 0.8584, 0.2126, 0.577], ["O", 0.7861, 0.8686, 0.857], ["O", 0.3652, 0.8244, 0.5813], ["O", 0.01, 0.7244, 0.9112], ["O", 0.822, 0.9393, 0.2897], ["O", 0.5985, 0.0172, 0.1714], ["O", 0.6744, 0.3039, 0.392], ["Si", 0.125, 0.7258, 0.9879], ["O", 0.7596, 0.1741, 0.1784], ["O", 0.4399, 0.1451, 0.374], ["O", 0.493, 0.1538, 0.7897], ["O", 0.5027, 0.3565, 0.8494], ["O", 0.1863, 0.8456, 0.9774], ["O", 0.4534, 0.9294, 0.0247], ["Si", 0.4261, 0.4994, 0.1469], ["Si", 0.8801, 0.9546, 0.1674], ["O", 0.4972, 0.4313, 0.0583], ["O", 0.7046, 0.5733, 0.7183], ["Si", 0.416, 0.8307, 0.456], ["O", 0.6029, 0.9643, 0.8351], ["O", 0.3655, 0.9445, 0.4065], ["O", 0.1161, 0.1652, 0.9598], ["O", 0.0956, 0.6756, 0.1094], ["In", 0.8025, 0.7988, 0.0206], ["Si", 0.8456, 0.9053, 0.4186], ["O", 0.985, 0.5158, 0.941], ["In", 0.7773, 0.0443, 0.8921], ["O", 0.5851, 0.1956, 0.5733], ["O", 0.3821, 0.0127, 0.2045], ["O", 0.2171, 0.6509, 0.9308], ["O", 0.2707, 0.5564, 0.485], ["O", 0.9068, 0.2208, 0.0268], ["O", 0.4835, 0.3459, 0.4657], ["O", 0.1073, 0.9436, 0.8024], ["O", 0.0392, 0.4918, 0.2304], ["O", 0.1659, 0.7522, 0.4445], ["Si", 0.8922, 0.1872, 0.1565], ["Si", 0.087, 0.6175, 0.2314], ["Si", 0.1761, 0.2208, 0.371], ["Si", 0.6438, 0.1345, 0.118], ["O", 0.1623, 0.1438, 0.7466], ["O", 0.4882, 0.6141, 0.1712], ["In", 0.5341, 0.2804, 0.2933], ["Si", 0.1088, 0.0295, 0.696], ["O", 0.2674, 0.2785, 0.4542], ["In", 0.3429, 0.4303, 0.418], ["O", 0.3158, 0.2432, 0.8775], ["Si", 0.9423, 0.6178, 0.8648], ["O", 0.0618, 0.2041, 0.4374], ["O", 0.9482, 0.2878, 0.2247], ["O", 0.7925, 0.975, 0.0616], ["In", 0.4899, 0.0546, 0.925], ["Si", 0.4214, 0.267, 0.7912], ["O", 0.7685, 0.0647, 0.7039], ["Si", 0.2791, 0.5365, 0.9537], ["O", 0.6204, 0.7332, 0.8336], ["O", 0.2047, 0.9828, 0.6134], ["O", 0.6214, 0.5277, 0.9122], ["O", 0.6396, 0.6908, 0.3097], ["O", 0.9553, 0.5938, 0.7359], ["O", 0.6523, 0.4126, 0.5876], ["O", 0.3722, 0.7262, 0.388], ["Si", 0.5056, 0.4607, 0.9268], ["O", 0.8109, 0.6415, 0.897], ["O", 0.9284, 0.1118, 0.8502], ["O", 0.7664, 0.8005, 0.4519], ["Si", 0.6647, 0.8539, 0.7889], ["Si", 0.2233, 0.9197, 0.8707], ["In", 0.9876, 0.3075, 0.5388], ["O", 0.9919, 0.6678, 0.537], ["O", 0.2291, 0.1062, 0.3307], ["O", 0.6433, 0.6263, 0.5151], ["Si", 0.6132, 0.3136, 0.5092], ["O", 0.0068, 0.6817, 0.3148], ["O", 0.3035, 0.5172, 0.0868], ["O", 0.213, 0.6169, 0.2841], ["O", 0.3157, 0.884, 0.7792], ["Si", 0.5778, 0.715, 0.1908]]}, "run_times": ["r²SCAN and HSE06 on the channel's crystal in our DFT code (8 atoms): 26 s on 16 vCPUs (Intel Xeon).", "melt, quench and vibrations of the glass with PET-MAD, 6 runs (116 atoms): 4,463 to 4,695 s each on 4 vCPUs (AMD EPYC).", "r²SCAN relaxation of the glass in our DFT code, 6 runs (116 atoms): 132 to 743 s each on 16 vCPUs (AMD EPYC, Intel Xeon).", "levels of the glass in our DFT code, once with HSE06 and twice with dielectric-dependent PBE0, 6 runs (116 atoms): 223 to 407 s each on 16 vCPUs (AMD EPYC).", "melt and quench of the insulator on the channel with PET-MAD, 10 runs (220 atoms): 550 to 1,349 s each on 16 vCPUs (AMD EPYC, Intel Xeon).", "r²SCAN relaxation of the stack in our DFT code, 10 runs (220 atoms): 84 to 249 s each on 16 vCPUs (AMD EPYC, Intel Xeon)."]}